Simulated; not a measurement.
{"formula": "CaIrGaSn", "space_group": "Amm2", "property": "band gap", "method": {"name": "HSE06, without phonons or spin–orbit coupling", "program": "dft", "known_error": "In our tests HSE06 closed several narrow gaps, of up to 0.3 eV, and an optical one of 0.75 eV. A zero can also be false where the real crystal has a lower symmetry."}, "values": {"band_gap_eV": 0.0, "band_gap_with_spin_orbit_eV": null}, "structure": {"cell": {"a": 7.374, "b": 4.241, "c": 10.636}, "sites": [["Ca", "2a", 0, 0, 0], ["Ca", "2b", 0.5, 0, 0.1306], ["Ir", "2a", 0, 0, 0.2685], ["Ir", "2b", 0.5, 0, 0.8418], ["Ga", "4c", 0.1925, 0, 0.7184], ["Sn", "4c", 0.2954, 0, 0.4146]], "relaxed_in": "r²SCAN", "starting_structure": "a calculated one from the Open Quantum Materials Database"}, "ground_state": {"method": "r²SCAN", "program": "dft", "energy_above_hull_meV_per_atom": 24, "band_gap_eV": 0.0, "band_gap_with_spin_orbit_eV": 0.0, "magnetic_order": "none"}, "notes_on_the_results": {"notes": ["HSE06 with spin–orbit coupling wasn't run, since so plain a metal would have no gap with it either."]}, "run_times": {"this_property": ["HSE06 single point with band energies (8 atoms, 108 k-points, bands at 9 k-points): 36 s on 16 vCPUs (AMD EPYC)."]}}